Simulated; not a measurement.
{"formula": "AgInF4", "space_group": "C2/c", "property": "phonon spectrum", "method": {"name": "harmonic phonons by finite displacements in r²SCAN", "program": "Our DFT code for the forces and phonopy 4.13 for the interpolation, with our own scripts for the force constants and sums", "known_error": "In our tests of r²SCAN, 11 of 136 crystals with a measured structure had an imaginary mode, and in 7 crystals whose lowest mode was at 20i to 73i cm⁻¹, VASP's lay within 9 cm⁻¹ of it."}, "notes": ["The force constants are from frozen waves at 6 distinct wavevectors, on a superlattice that is at least 10 Å across.", "The LO–TO splitting is from Born charges and ε∞ found by perturbation theory in our DFT code with r²SCAN.", "The optical frequencies at Γ are without the shift of the longitudinal modes.", "The zone's boundary is listed only where a wave doubles the cell.", "A negative frequency is an imaginary one.", "Wavevectors q are in the reciprocal axes of the conventional cell. After ≡ comes the shortest equivalent one.", "The remaining notes are on the crystal's structure and ground state.", "r²SCAN puts Cu's and Ag's filled d levels too high, so such a compound's gap is typically 1 to 2 eV too narrow, and can close."], "caution": "Some of these results are doubtful; see the notes after them.", "structure": {"cell": {"a": 7.589, "b": 11.03, "c": 5.381, "beta": 129.71}, "sites": [["Ag", "4e", 0, 0.1393, 0.25], ["In", "4e", 0, 0.6005, 0.25], ["F", "8f", 0.1826, 0.2811, 0.7076], ["F", "8f", 0.2015, 0.4648, 0.236]], "relaxed_in": "r²SCAN", "starting_structure": "a calculated one, made by putting other elements into a structure from the Materials Project or the Crystallography Open Database and relaxing it with the learned potential PET-OMat"}, "values": {"has_imaginary_modes": true, "most_imaginary_frequency_cm-1": -12, "most_imaginary_at": "q = (0, 0, 1/2)", "highest_frequency_cm-1": 530, "optical_frequencies_at_gamma_cm-1": [35, 55, 61, 64, 84, 90, 92, 115, 116, 122, 133, 154, 164, 175, 187, 202, 206, 224, 235, 246, 247, 298, 308, 320, 336, 353, 414, 416, 417, 469, 473, 501, 506], "highest_longitudinal_frequency_at_gamma_cm-1": 530, "frequencies_at_zone_boundary_cm-1": {"q = (0, 0, 1/2)": [-12, -12, 52, 52, 59, 59, 85, 85, 101, 101, 121, 121, 143, 143, 157, 157, 199, 199, 214, 214, 231, 231, 246, 246, 317, 317, 332, 332, 382, 382, 422, 422, 476, 476, 505, 505], "q = (1, 0, 0) ≡ (0, 1, 0)": [8, 22, 52, 56, 62, 63, 69, 83, 98, 103, 104, 108, 133, 138, 152, 159, 182, 182, 203, 205, 220, 241, 246, 267, 291, 304, 319, 338, 340, 412, 423, 455, 480, 483, 506, 517], "q = (1/2, 1/2, 0)": [32, 43, 49, 51, 57, 57, 80, 82, 99, 101, 110, 114, 131, 146, 151, 161, 183, 195, 205, 216, 226, 231, 245, 246, 291, 294, 312, 355, 375, 415, 422, 425, 481, 491, 502, 508], "q = (1/2, 1/2, 1/2)": [34, 48, 52, 54, 67, 69, 73, 80, 90, 108, 121, 133, 135, 139, 153, 161, 174, 182, 195, 221, 230, 243, 247, 257, 303, 304, 326, 332, 385, 394, 416, 420, 470, 494, 501, 525], "q = (1, 0, 1/2)": [40, 40, 55, 55, 63, 63, 76, 76, 98, 98, 114, 114, 144, 144, 174, 174, 189, 189, 216, 216, 230, 230, 239, 239, 313, 313, 324, 324, 379, 379, 426, 426, 476, 476, 516, 516]}, "dispersion_cm-1": {"(ζ, 0, 0)": {"ζ = 0": [0, 0, 0, 55, 61, 64, 69, 84, 90, 92, 115, 116, 123, 133, 154, 164, 176, 187, 206, 217, 224, 235, 246, 247, 298, 317, 320, 353, 388, 414, 416, 417, 473, 497, 501, 506], "ζ = 1/2*": [27, 40, 46, 48, 59, 70, 82, 87, 93, 103, 105, 114, 133, 141, 148, 169, 176, 201, 201, 217, 228, 228, 241, 249, 291, 300, 306, 352, 376, 417, 419, 428, 483, 491, 500, 509], "ζ = 1": [8, 22, 52, 56, 62, 63, 69, 83, 98, 103, 104, 108, 133, 138, 152, 159, 182, 182, 203, 205, 220, 241, 246, 267, 291, 304, 319, 338, 340, 412, 423, 455, 480, 483, 506, 517]}, "(0, ζ, 0)": {"ζ = 0": [0, 0, 0, 35, 55, 64, 84, 87, 90, 104, 115, 116, 122, 133, 154, 164, 175, 187, 202, 210, 224, 235, 246, 283, 298, 308, 328, 336, 353, 416, 417, 456, 469, 473, 506, 517], "ζ = 1/2*": [-14, 24, 38, 39, 56, 68, 70, 85, 101, 103, 110, 115, 125, 142, 145, 163, 176, 187, 208, 209, 217, 238, 245, 274, 299, 302, 323, 336, 347, 414, 420, 455, 475, 478, 506, 517], "ζ = 2/3*": [-16, 26, 47, 50, 56, 64, 71, 83, 102, 103, 107, 110, 129, 141, 147, 161, 178, 186, 207, 208, 217, 239, 245, 271, 295, 303, 321, 337, 344, 413, 421, 455, 478, 481, 506, 517], "ζ = 1": [8, 22, 52, 56, 62, 63, 69, 83, 98, 103, 104, 108, 133, 138, 152, 159, 182, 182, 203, 205, 220, 241, 246, 267, 291, 304, 319, 338, 340, 412, 423, 455, 480, 483, 506, 517]}, "(0, 0, ζ)": {"ζ = 0": [0, 0, 0, 55, 61, 64, 68, 84, 92, 101, 115, 116, 133, 136, 154, 164, 187, 191, 203, 206, 224, 235, 246, 247, 298, 310, 320, 353, 411, 414, 416, 417, 473, 480, 501, 506], "ζ = 1/4*": [-10, 30, 52, 54, 60, 67, 76, 82, 92, 98, 121, 121, 129, 139, 150, 182, 184, 195, 201, 214, 225, 235, 241, 249, 308, 311, 318, 348, 392, 405, 419, 422, 474, 478, 503, 507], "ζ = 5/12*": [-22, 28, 49, 55, 58, 62, 78, 91, 98, 98, 122, 124, 141, 146, 146, 166, 197, 199, 206, 220, 225, 236, 244, 248, 309, 322, 328, 338, 379, 390, 421, 423, 476, 476, 504, 506], "ζ = 1/2": [-12, -12, 52, 52, 59, 59, 85, 85, 101, 101, 121, 121, 143, 143, 157, 157, 199, 199, 214, 214, 231, 231, 246, 246, 317, 317, 332, 332, 382, 382, 422, 422, 476, 476, 505, 505]}}, "density_of_states": {"bin_width_cm-1": 40, "percent_of_modes": [4, 15, 12, 10, 9, 11, 6, 7, 4, 3, 7, 3, 8, 1], "percent_imaginary": 0.2}, "mean_frequency_cm-1": null, "zero_point_energy_meV_per_atom": null, "vibrational_entropy_J_per_K_mol_atoms": null, "isochoric_heat_capacity_J_per_K_mol_atoms": null}, "ground_state": {"method": "r²SCAN", "program": "our DFT code", "energy_above_hull_meV_per_atom": 45, "magnetic_order": "none"}, "notes_on_the_results": {"notes": ["There are imaginary modes at 1 of the 6 wavevectors that were calculated. The lowest calculated mode is 12i cm⁻¹ at q = (0, 0, 1/2). It has 57% of its kinetic energy on In, 27% on F and 16% on Ag. So the crystal would probably distort at 0 K, unless zero-point motion prevents it. Heat can make such a structure stable, which harmonic phonons can't show. The interpolation between the waves goes down to 23i cm⁻¹, which may be its own error.", "The sums over the modes don't count as values, since they need every mode to be real. With every imaginary mode, which is 0.2% of all, taken as a real one of the same size, the sums over the zone give a mean frequency of 225 cm⁻¹, a zero-point energy of 41.8 meV per atom, and at 298 K an entropy of 31.3 and a heat capacity of 22.0 J/(K·mol of atoms). The lowest gap in the spectrum runs from 456 to 468 cm⁻¹.", "The dispersion's lines are in the reciprocal axes of the conventional cell, and run from Γ up to the wave that doubles the primitive cell. A point with * is interpolated, which is least sure for the lowest branches, and can make a real mode imaginary. At ζ = 0 the longitudinal modes have their shift for that direction. A mode with * that lies below the lowest calculated one may be the interpolation's own error. Here the interpolation may well make the lowest modes too soft.", "The remaining notes are on the crystal's structure and ground state.", "Another structure of this formula, one from OQMD in space group P2_1/c, lies 26 meV per atom below the crystal."]}, "run_times": {"this_property": ["Our DFT code, r²SCAN single point, 21 runs (12 atoms, 128 k-points): 24 to 38 s each on 4 vCPUs (Intel Xeon), summing to 10 min.", "Our DFT code, r²SCAN single point, 64 runs (24 atoms, 64 k-points): 8 to 53 s each on 16 vCPUs, summing to 20 min.", "Our DFT code, r²SCAN DFPT permittivity and Born charges with their ground state (12 atoms, 90 k-points, further k-points of its own for the field's response): 26 s on 16 vCPUs (Intel Xeon).", "phonopy, phonon spectrum and thermal properties from given force constants (12 atoms): 5 s on 4 vCPUs (AMD EPYC).", "phonopy, phonon density of states from given force constants (12 atoms): 3 s on 4 vCPUs (AMD EPYC).", "phonopy, phonon dispersion from given force constants (12 atoms): 2 s on 4 vCPUs (AMD EPYC).", "Together these used 6.1 vCPU-hours."]}}